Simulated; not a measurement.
{"formula": "Mo3MnGa2C2", "space_group": "P3m1", "property": "relaxed structure and formation energy", "method": {"name": "r²SCAN", "program": "dft", "known_error": "On magnetic metals in our tests, it missed measured formation enthalpies by 0.08 eV per atom and volumes by 2% on average. Its competing phases and elements may have used any of our builds. Put on one zero, their energies agreed within 0.13 meV per atom in nine of ten, but about one magnetic run in fifty ended in another state."}, "notes": ["A learned potential took the relaxation's first steps, and DFT finished it. No distortion of lower symmetry was looked for, except any that an order of spins or orbitals brings, so the crystal may be unstable against one.", "The hull is built from a list of measured and predicted phases of these elements, in the same method. Most of those were relaxed by a learned potential and then loosely by DFT, which in a few left the potential's cell as it was.", "In our tests the cohesive energies of 22 transition metals missed by 0.4 eV per atom on average, and a compound carries its elements' errors in proportion.", "The states at the Fermi level are averaged over about 0.1 eV.", "A label such as Mo1 counts that element's sites, in the structure's order.", "Our list of phases has no other structure of this formula, so none was compared.", "r²SCAN can give a metal moments that are too large, or that the real one lacks, and can choose the wrong order."], "caution": "Some of these results are doubtful; see the notes after them.", "structure": {"cell": {"a": 3.026, "c": 12.918}, "sites": [["Mo", "1a", 0, 0, 0], ["Mo", "1a", 0, 0, 0.3295], ["Mo", "1b", "1/3", "2/3", 0.5129], ["Mn", "1b", "1/3", "2/3", 0.8304], ["Ga", "1a", 0, 0, 0.675], ["Ga", "1b", "1/3", "2/3", 0.1657], ["C", "1c", "2/3", "1/3", 0.4212], ["C", "1c", "2/3", "1/3", 0.9082]], "relaxed_in": "r²SCAN", "before_relaxation": {"source": "a calculated one from the Open Quantum Materials Database", "space_group": "P3m1", "cell": {"a": 3.03, "c": 12.948}, "sites": [["Mo", "1a", 0, 0, 0], ["Mo", "1a", 0, 0, 0.3286], ["Mo", "1b", "1/3", "2/3", 0.5136], ["Mn", "1b", "1/3", "2/3", 0.8346], ["Ga", "1a", 0, 0, 0.6797], ["Ga", "1b", "1/3", "2/3", 0.164], ["C", "1c", "2/3", "1/3", 0.421], ["C", "1c", "2/3", "1/3", 0.9054]]}}, "values": {"formation_energy_eV_per_atom": -0.132, "energy_above_hull_meV_per_atom": 53, "cohesive_energy_eV_per_atom": 5.26, "band_gap_eV": 0.0, "states_at_fermi_level_per_eV_per_atom": 0.5, "unenhanced_sommerfeld_coefficient_mJ_per_K2_per_mol_of_atoms": 1.19, "density_g_per_cm3": 8.2, "volume_Å3_per_atom": 12.81, "magnetic_order": "ferromagnetic", "kind_of_order_is_decided_in_this_method": false, "net_moment_μB_per_formula_unit": 2.21, "dimensions_of_bonding": 3, "is_polar": true, "nearest_neighbours_Å": {"Mn–C": 2.02, "Mo–C": 2.11, "Mn–Ga": 2.66, "Mo–Ga": 2.73}, "neighbours": {"Mo1": "3 C at 2.11 Å, 3 Ga at 2.76 Å, 3 Mn at 2.80 Å and 6 Mo at 3.03 Å", "Mo2 and Mo3": "3 C at 2.11 Å, 3 Ga at 2.73 to 2.74 Å and 9 Mo at 2.94 to 3.03 Å", "Mn": "3 C at 2.02 Å, 3 Ga at 2.66 Å, 3 Mo at 2.80 Å and 6 Mn at 3.03 Å", "Ga1": "3 Mn at 2.66 Å, 3 Mo at 2.73 Å and 6 Ga at 3.03 Å [anticuboctahedron]", "Ga2": "6 Mo (3 at 2.74 and 3 at 2.76 Å) and 6 Ga at 3.03 Å [anticuboctahedron]", "C1": "6 Mo at 2.11 Å [CMo₆ octahedron]", "C2": "3 Mn at 2.02 Å and 3 Mo at 2.11 Å [CMn₃Mo₃ octahedron, angles 85 to 97°]"}, "lowest_mixture_of_other_formulas": [{"formula": "MoC", "space_group": "P-6m2", "share_of_atoms": 0.5, "formation_energy_eV_per_atom": -0.159, "structure_is_from": "the Materials Project"}, {"formula": "MnGa", "space_group": "P4/mmm", "share_of_atoms": 0.25, "formation_energy_eV_per_atom": -0.236, "structure_is_from": "the Materials Project"}, {"formula": "MoGa2", "space_group": "Cmcm", "share_of_atoms": 0.15, "formation_energy_eV_per_atom": -0.184, "structure_is_from": "Alexandria"}, {"formula": "Mo3Ga", "space_group": "Pm-3n", "share_of_atoms": 0.1, "formation_energy_eV_per_atom": -0.187, "structure_is_from": "the Materials Project"}], "energy_above_that_mixture_meV_per_atom": 53}, "notes_on_the_results": {"notes": ["Another state ties with parallel spins, which are shown by convention.", "Through its 3 C, Mo1 shares edges with 3 Mn, and corners with 6 Mo (Mo–C–Mo 92°) and 3 Mn. Through their 3 C, Mo2 and Mo3 each share edges with 3 Mo, and corners with 9 Mo (Mo–C–Mo 92 to 180°). Through its 3 C, Mn shares edges with 3 Mo, and corners with 3 Mo and 6 Mn (Mn–C–Mn 97°). That count leaves out Ga.", "The formation energy is relative to bcc Mo, antiferromagnetic δ-Mn (lower in r²SCAN than its usual form), α-Ga and graphite.", "The magnetic order is undecided, since the lowest states are too close to rank with confidence."]}, "run_times": {"relaxation_and_ground_state": ["The learned potential PET-OMat, first guess at the structure, which DFT may not use (8 atoms): 8 s on 4 vCPUs (AMD EPYC).", "r²SCAN single point, 7 runs: from 9 s (8 atoms, 432 k-points, light settings) to 33 s (8 atoms, 576 k-points, spin-polarised, light settings) on 4 vCPUs (Intel Xeon), summing to 2.3 min.", "r²SCAN single point, 13 runs (spin-polarised): from 9 s (8 atoms, 972 k-points) to 3.3 min (32 atoms, 256 k-points) on 16 vCPUs, summing to 9.0 min.", "r²SCAN relaxation, 5 runs (spin-polarised): from 17 s (8 atoms, 432 k-points, 6 steps) to 91 s (16 atoms, 180 k-points, 7 steps) on 16 vCPUs, summing to 3.7 min.", "r²SCAN single point with band energies (8 atoms, 1,024 k-points, bands at 259 k-points, spin-polarised): 42 s on 16 vCPUs (Intel Xeon).", "Together these used 3.7 vCPU-hours."]}}